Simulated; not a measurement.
{"formula": "Mo3Sb7", "space_group": "Im-3m", "property": "sound speeds, the Debye temperature, and rough estimates of the thermal conductivity", "method": {"name": "Christoffel's equation for sound, starting from the crystal as relaxed in revPBE", "program": "dft", "run_in": "revPBE", "by_quantity": ["Debye temperature, longitudinal speed of sound, transverse speed of sound: revPBE, from the elastic constants"], "in_general": "The elastic constants, from strained cells in the ground state's own method, give the speeds and the Debye temperature. Cahill's model gives the conductivity of a glass, and Slack's formula a rough one for the crystal, with no scattering calculated and the anharmonicity guessed from Poisson's ratio. In our test on 51 measured crystals, with r²SCAN's elastic constants, Slack's was typically off by a factor of 2.6, either way. The ground state's own program gives the stresses. Our own scripts fit the elastic constants to them, and apply the published formulas."}, "values": {"longitudinal_sound_speed_of_a_polycrystal_in_km/s": 4.57, "shear_sound_speed_of_a_polycrystal_in_km/s": 2.51, "Debye_mean_of_the_sound_speeds_in_km/s": 2.79, "highest_sound_speed_in_any_direction_in_km/s": 4.7, "lowest_sound_speed_in_any_direction_in_km/s": 2.27, "acoustic_impedance_of_a_polycrystal_in_MRayl": 37.9, "Debye_temperature_from_the_elastic_constants_in_K": 293, "least_lattice_thermal_conductivity_at_300_K_by_Cahill's_model_in_W/(m_K)": 0.62, "lattice_thermal_conductivity_at_300_K_by_Slack's_formula_in_W/(m_K)": null}, "structure": {"cell": {"a": 9.704}, "sites": [["Mo", "12e", 0.3423, 0, 0], ["Sb", "12d", 0.25, 0, 0.5], ["Sb", "16f", 0.1609, 0.1609, 0.1609]], "relaxed_in": "revPBE", "starting_structure": "a calculated one from the Alexandria database"}, "notes_on_the_results": {"notes": ["Sound, from the elastic constants by the DFT code's revPBE: in a polycrystal 4.57 km/s lengthwise and 2.51 in shear, from a bulk modulus of 104 GPa, a shear modulus of 52.1 GPa and a density of 8.29 g/cm³. Its acoustic impedance is 37.9 MRayl.", "The three waves' speeds in km/s are 4.41, 2.67 and 2.67 along a. Over all directions they range from 2.27 to 4.70.", "Debye temperature: 293 K, from a mean speed of 2.79 km/s, which is over the single crystal's directions and weights the slowest waves most.", "Cahill's model gives 0.62 W/(m K) at 300 K for the conductivity that its lattice would have as a glass, which is roughly the least that it could have.", "In revPBE it is a metal, whose electrons carry and scatter heat, so Slack's estimate is left out."]}, "run_times": {"this_calculation": ["revPBE relaxation in a fixed cell for the elastic constants, 2 runs (20 atoms, 8×8×8 k-mesh): 2.3 min (7 steps) and 2.9 min (6 steps) on 16 vCPUs (AMD EPYC)."]}}